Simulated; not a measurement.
{"formula": "Mn2Co", "space_group": "Pnma", "property": "relaxed structure and formation energy", "method": {"name": "r²SCAN", "program": "dft", "known_error": "On magnetic metals in our tests, it missed measured formation enthalpies by 0.08 eV per atom and volumes by 2% on average. Its competing phases and elements may have used any of our builds. Put on one zero, their energies agreed within 0.13 meV per atom in nine of ten, but about one magnetic run in fifty ended in another state."}, "notes": ["A learned potential took the relaxation's first steps, and DFT finished it. No distortion of lower symmetry was looked for, except any that an order of spins or orbitals brings, so the crystal may be unstable against one.", "The hull is built from a list of measured and predicted phases of these elements, in the same method. Most of those were relaxed by a learned potential and then loosely by DFT, which in a few left the potential's cell as it was.", "In our tests the cohesive energies of 22 transition metals missed by 0.4 eV per atom on average, and a compound carries its elements' errors in proportion.", "The states at the Fermi level are averaged over about 0.1 eV.", "A label such as Mn1 counts that element's sites, in the structure's order.", "The formation energy is relative to antiferromagnetic δ-Mn (lower in r²SCAN than its usual form) and ferromagnetic fcc Co (lower in r²SCAN than its usual form).", "r²SCAN puts the magnetic metals Cr, Fe and Co too low in energy beside many of their compounds, so one that has been made can seem unstable, most of all where that element is among its competing phases. In our tests, the formation energies of CoSb, Co₂P, Zr₂Co, HfCo₂, FeGe, FeSi and Cr₃Si lay about 0.1 to 0.2 eV per atom above measured ones, but those of Pt's alloys with Cr or Fe (CrPt₃, FePt, FePt₃ and Fe₃Pt) lay about as far below.", "r²SCAN can give a metal moments that are too large, or that the real one lacks, and can choose the wrong order.", "r²SCAN's large moments on Mn made several metals' volumes over 5% too large in our tests."], "caution": "Some of these results are doubtful; see the notes after them.", "values": {"formation_energy_eV_per_atom": -0.075, "energy_above_hull_meV_per_atom": 152, "cohesive_energy_eV_per_atom": 3.8, "band_gap_eV": 0.0, "states_at_fermi_level_per_eV_per_atom": 0.7, "unenhanced_sommerfeld_coefficient_mJ_per_K2_per_mol_of_atoms": 1.65, "density_g_per_cm3": 7.36, "volume_Å3_per_atom": 12.7, "magnetic_order": "antiferromagnetic", "kind_of_order_is_decided_in_this_method": true, "net_moment_μB_per_formula_unit": 0.0, "dimensions_of_bonding": 3, "is_polar": false, "nearest_neighbours_Å": {"Mn–Co": 2.47}, "neighbours": {"Mn1": "6 Co (3 at 2.51 to 2.58 and 3 at 2.90 to 2.97 Å) and 8 Mn at 2.54 to 2.91 Å", "Mn2": "5 Co (2 at 2.47, 2 at 2.48 and 1 at 2.60 Å) and 8 Mn at 2.57 to 3.03 Å", "Co": "11 Mn at 2.47 to 2.97 Å and 2 Co at 2.94 Å"}, "lowest_mixture_of_other_formulas": [{"formula": "Mn5Co3", "space_group": "Cmmm", "share_of_atoms": 0.533, "formation_energy_eV_per_atom": -0.164, "structure_is_from": "Alexandria"}, {"formula": "Mn5Co2", "space_group": "R-3m", "share_of_atoms": 0.467, "formation_energy_eV_per_atom": -0.13, "structure_is_from": "Alexandria"}], "energy_above_that_mixture_meV_per_atom": 73}, "structure": {"cell": {"a": 5.076, "b": 4.133, "c": 7.263}, "sites": [["Mn", "4c", 0.014, 0.25, 0.2478], ["Mn", "4c", 0.1848, 0.25, 0.5808], ["Co", "4c", 0.172, 0.25, 0.9205]], "relaxed_in": "r²SCAN", "before_relaxation": {"source": "a calculated one from the Alexandria database", "space_group": "Pnma", "cell": {"a": 5.007, "b": 3.527, "c": 7.638}, "sites": [["Mn", "4c", 0.1167, 0.25, 0.2484], ["Mn", "4c", 0.1372, 0.25, 0.5911], ["Co", "4c", 0.1292, 0.25, 0.9198]]}}, "notes_on_the_results": {"notes": ["The crystal's relaxation moved far from the starting structure.", "The crystal lies 152 meV per atom above another structure of this formula, one from our own calculations in space group I4/mmm. That structure has a formation energy of −0.227 eV per atom and 12.5 Å³ per atom, and is listed with 3 atoms in its primitive cell. On its own mesh of k-points, that structure's gap is zero in r²SCAN."]}, "run_times": {"relaxation_and_ground_state": ["The learned potential PET-OMat, first guess at the structure, which DFT may not use (12 atoms): 8 s on 4 vCPUs (AMD EPYC).", "r²SCAN single point, 31 runs (12 atoms, spin-polarised): from 17 s (105 k-points) to 72 s (210 k-points, light settings) on 4 vCPUs (AMD EPYC), summing to 22 min.", "r²SCAN single point, 51 runs (spin-polarised): from 10 s to 2.2 min (both of those: 12 atoms, 210 k-points, light settings) on 16 vCPUs (AMD EPYC), summing to 23 min.", "r²SCAN relaxation, 6 runs (spin-polarised): from 21 s (12 atoms, 240 k-points, 4 steps) to 2.6 min (24 atoms, 128 k-points, 14 steps) on 16 vCPUs (AMD EPYC), summing to 5.7 min.", "r²SCAN single point with band energies (12 atoms, 560 k-points, bands at 395 k-points, spin-polarised): 44 s on 16 vCPUs (AMD EPYC).", "Together these used 9.2 vCPU-hours."]}}